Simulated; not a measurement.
{"formula": "Cs2NaVO4", "space_group": "P2_1/m", "property": "relaxed structure and formation energy", "method": {"name": "r²SCAN", "program": "dft", "known_error": "On oxides and halides in our tests, it missed measured formation enthalpies by 0.07 eV per atom and volumes by 1% on average. Its competing phases and elements may have used one too. Put on one zero, their energies agreed within 0.13 meV per atom in nine of ten, but about one magnetic run in fifty ended in another state."}, "notes": ["A learned potential took the relaxation's first steps, and DFT finished it. No distortion of lower symmetry was looked for, except any that an order of spins or orbitals brings, so the crystal may be unstable against one.", "The hull is built from a list of measured and predicted phases of these elements, in the same method. Most of those were relaxed by a learned potential and then loosely by DFT, which in a few left the potential's cell as it was.", "In our tests the cohesive energies of 22 transition metals missed by 0.4 eV per atom on average, and a compound carries its elements' errors in proportion.", "A label such as Cs1 counts that element's sites, in the structure's order.", "The formation energy is relative to bcc Cs, bcc Na, bcc V and O₂ molecules.", "Our list of phases has no other structure of this formula, so none was compared.", "In a chromate or an alkali metal's vanadate, the gap in r²SCAN can be too wide, as four were by 15 to 23% in our tests."], "values": {"formation_energy_eV_per_atom": -2.384, "energy_above_hull_meV_per_atom": 0, "cohesive_energy_eV_per_atom": 4.69, "band_gap_eV": 4.37, "gap_is_direct": false, "least_direct_gap_eV": 4.46, "density_g_per_cm3": 4.32, "volume_Å3_per_atom": 19.38, "magnetic_order": "none", "dimensions_of_bonding": 3, "is_polar": false, "nearest_neighbours_Å": {"V–O": 1.71, "Na–O": 2.32, "Cs–O": 3.04}, "neighbours": {"Cs1": "10 O at 3.08 to 3.48 Å and 1 Na at 3.43 Å", "Cs2": "7 O at 3.04 to 3.17 Å [2 more O at 3.92 Å]", "Na": "5 O (1 at 2.32, 2 at 2.33 and 2 at 2.46 Å) [NaO₅ square pyramid]", "V": "4 O (1 at 1.71 and 3 at 1.72 Å) [VO₄ tetrahedron]", "O1": "1 V at 1.71 Å and 5 Cs at 3.04 to 3.17 Å", "O2": "1 V at 1.72 Å, 1 Na at 2.32 Å and 4 Cs (1 at 3.07, 2 at 3.13 and 1 at 3.20 Å)", "O3": "1 V at 1.72 Å, 2 Na at 2.33 and 2.46 Å and 4 Cs (1 at 3.16, 2 at 3.47 and 1 at 3.48 Å)"}, "shortest_distances_of_other_pairs_Å": {"Na–V": 3.04, "Na–Na": 3.49, "Cs–V": 3.55, "Cs–Cs": 3.84}, "lowest_mixture_of_other_formulas": [{"formula": "Cs3VO4", "space_group": "Pnma", "share_of_atoms": 0.667, "formation_energy_eV_per_atom": -2.356, "structure_is_by_analogy": true}, {"formula": "Na3VO4", "space_group": "Pmn2_1", "share_of_atoms": 0.333, "formation_energy_eV_per_atom": -2.343, "structure_is_from": "the Materials Project"}], "energy_above_that_mixture_meV_per_atom": -32}, "measured": ["Measured at an unlisted temperature: a = 6.148 Å, b = 6.247 Å, c = 8.399 Å and β = 92.66° (Kissel and Hoppe, Zeitschrift für anorganische und allgemeine Chemie 587, 29, 1990; COD 1540262). The relaxed volume is 3.8% smaller. In the measured cell, the relaxed fractional coordinates put every atom within 0.07 Å of its measured place.", "Measured: volume 20.14 Å³/atom (diffraction)."], "structure": {"cell": {"a": 6.054, "b": 6.164, "c": 8.32, "beta": 92.99}, "sites": [["Cs", "2e", 0.1545, 0.25, 0.1829], ["Cs", "2e", 0.6996, 0.25, 0.4883], ["Na", "2e", 0.6291, 0.25, 0.9743], ["V", "2e", 0.2063, 0.25, 0.7594], ["O", "2e", 0.1987, 0.25, 0.5538], ["O", "2e", 0.9403, 0.25, 0.8229], ["O", "4f", 0.3462, 0.0251, 0.8328]], "relaxed_in": "r²SCAN", "before_relaxation": {"source": "a measured one from the Crystallography Open Database", "space_group": "P2_1/m", "cell": {"a": 6.148, "b": 6.247, "c": 8.399, "beta": 92.66}, "sites": [["Cs", "2e", 0.1565, 0.25, 0.1851], ["Cs", "2e", 0.7006, 0.25, 0.4962], ["Na", "2e", 0.6327, 0.25, 0.9764], ["V", "2e", 0.2093, 0.25, 0.7578], ["O", "2e", 0.1996, 0.25, 0.5529], ["O", "2e", 0.9497, 0.25, 0.8244], ["O", "4f", 0.3486, 0.029, 0.83]]}}, "notes_on_the_results": {"notes": ["Through its 5 O, Na shares edges with 2 Na and 1 V, and corners with 3 V. Through its 4 O, V shares an edge with 1 Na, and corners with 3 Na. That count leaves out Cs.", "The relaxed crystal is itself among the listed phases, one from the Materials Project, and the Materials Project or the COD lists a sample in its space group.", "No moments survive from a start with parallel spins.", "The band gap is indirect, from the zone-boundary point k = (0.5, 0, −0.5) to a point near k = (0.48, 0.44, 0.03). The least direct gap lies at a point near k = (0.5, 0.42, 0). Here k is in the reciprocal axes of the conventional cell."]}, "run_times": {"relaxation_and_ground_state": ["r²SCAN single point (16 atoms, 36 k-points, spin-polarised): 17 s on 4 vCPUs (AMD EPYC).", "r²SCAN single point (16 atoms, 120 k-points): 8 s on 16 vCPUs (AMD EPYC).", "r²SCAN relaxation (16 atoms, 36 k-points, 6 steps): 10 s on 16 vCPUs (AMD EPYC).", "r²SCAN single point with band energies, 3 runs (16 atoms, 36 k-points): from 7 s (bands at 34 k-points) to 13 s (bands at 92 k-points) on 16 vCPUs (AMD EPYC), summing to 29 s.", "r²SCAN single point with band energies (16 atoms, 36 k-points, bands at 15 k-points): 10 s on 4 vCPUs (AMD EPYC).", "Together these used 14 vCPU-minutes."]}}